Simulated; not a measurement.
{"series": "Ir through openings in monolayer 1H-MoSe₂", "what_changes": "the opening", "about": "These values are gathered from the members' own records, and the series may have further members that aren't given here. A pair of members is compared in the methods that have both. The methods disagree on it if two put it in opposite orders, each by more than any stated margin, and it's otherwise too close to tell if one is within that margin. Signs are counted likewise. A percentage is null where the mean size is within the margin. Agreement between methods doesn't show that they're right.", "quantities": [{"quantity": "the barrier for one neutral atom to pass through, from where it lands on the upper face (0 where it falls into the opening; a low one can hide a deep trap, as it leaves out the energy to get away), in eV", "methods_and_checks": ["Plane-wave PAW DFT in our DFT code, on a neutral, free-standing sheet. r²SCAN+rVV10 (in TaS₂ and NbS₂, rev-vdW-DF2) relaxed the minima and paths, which the learned potential PET-MAD-S 1.6 proposed, and the other functionals are single points at its structures. The barriers are unchecked, as we found no measured one for a metal's passage through a known opening. Against related measurements, mostly on supported sheets or bulk crystals, r²SCAN+rVV10 missed two of our marks. Taking a top under the free atom's energy plus 0.3 eV as passable, it gave 4 of 5 reported outcomes (3 of them inferred with DFT's help), but not the only one that was blocked, Au at bilayer silica. For K on graphene it gave a binding 46% (0.46 eV) stronger, and a height just over 7% lower, than those on graphite, against marks of 25% and 7%. It met our marks on 6 bond lengths in graphene's holes (1.2% off on average; 4 are EXAFS fits of N-doped carbon powders) and on adatoms' sites and magnetism (5 of 6 right, but not Co's site). The search can miss a lower path or minimum. A second one, with other random starts and twice the effort, moved 5 of 58 random cases' barriers by over 0.1 eV: one down by 0.4 eV (53%), and four up by 8 to 14%. Another learned potential led DFT to a barrier over 0.1 eV lower in 2 of 27 (by 4 to 5%), and to such a deeper minimum in 1 of 28 (by 7% of its binding). Cells about twice as large moved 10 barriers by 0.05 eV on average (1.5% of their mean, but 45% of the smallest), and their binding energies by up to 7%, though the cases that depend most on the k-mesh weren't among them. In 4 cases VASP, on the same structures, differed by up to 0.02 eV in the barrier (at most 8%) and up to 0.13 eV in the binding energy (29% of that one)."], "members": [{"member": "O in place of one Se of the upper face", "note": "From above the atom can stop at a height of 2.3 Å, but a way that never rises more than 0.1 eV above that leads on to a minimum that is 0.62 eV lower, in r²SCAN+rVV10 on the coarser k-mesh. So that minimum is taken as the landing. A trap lies on the path, out of which the atom has to climb about 1.6 eV in r²SCAN+rVV10, more than the barrier from above. On the way from below the atom meets a trap, out of which it has to climb about 1.4 eV in r²SCAN+rVV10, more than the barrier from that side.", "r²SCAN+rVV10": 1.36, "HSE06+rVV10": 1.19, "rev-vdW-DF2": 1.34, "RPBE": 1.33}, {"member": "no defect", "r²SCAN+rVV10": 1.09, "HSE06+rVV10": 0.76, "rev-vdW-DF2": 1.1, "RPBE": 1.48}, {"member": "one Mo vacancy", "note": "A trap lies on the path, out of which the atom has to climb about 4.5 eV in r²SCAN+rVV10, more than the barrier from above. In r²SCAN+rVV10 the opening holds the atom 7.4 eV more tightly than the perfect sheet does, so getting away costs more than passing.", "r²SCAN+rVV10": 0.12, "HSE06+rVV10": 0.21, "rev-vdW-DF2": 0.12, "RPBE": 0.14}, {"member": "one Se vacancy in the upper face", "note": "On the way from below the atom meets a trap, out of which it has to climb about 1.1 eV in r²SCAN+rVV10, more than the barrier from that side.", "r²SCAN+rVV10": 3.16, "HSE06+rVV10": 3.21, "rev-vdW-DF2": 3.16, "RPBE": 2.99}, {"member": "two Se vacancies, one in each face and as close as they can be", "note": "In r²SCAN+rVV10 the opening holds the atom 2.6 eV more tightly than the perfect sheet does, so getting away costs more than passing.", "r²SCAN+rVV10": 0.45, "HSE06+rVV10": 0.4, "rev-vdW-DF2": 0.5, "RPBE": 0.74}, {"member": "a vacancy of one Mo and three of its Se neighbours (cut from the upper face)", "note": "In r²SCAN+rVV10 the opening holds the atom 4.8 eV more tightly than the perfect sheet does, so getting away costs more than passing. The top is a crossing of two electronic states, and not a smooth saddle. Other functionals would put that crossing elsewhere, so their single points there are probably too low.", "r²SCAN+rVV10": 0.2, "HSE06+rVV10": 0.22, "rev-vdW-DF2": 0.14, "RPBE": 0.12}, {"member": "two neighbouring empty Se columns", "note": "In r²SCAN+rVV10 the opening holds the atom 3.7 eV more tightly than the perfect sheet does, so getting away costs more than passing.", "r²SCAN+rVV10": 0.58, "HSE06+rVV10": 0.64, "rev-vdW-DF2": 0.41, "RPBE": 0.56}]}, {"quantity": "the atom's binding energy in the deepest minimum that was found at the opening with the sheet's atoms in their places, from the free atom (positive where it binds), in eV", "methods_and_checks": ["Plane-wave PAW DFT in our DFT code, on a neutral, free-standing sheet. r²SCAN+rVV10 (in TaS₂ and NbS₂, rev-vdW-DF2) relaxed the minima and paths, which the learned potential PET-MAD-S 1.6 proposed, and the other functionals are single points at its structures. The barriers are unchecked, as we found no measured one for a metal's passage through a known opening. Against related measurements, mostly on supported sheets or bulk crystals, r²SCAN+rVV10 missed two of our marks. Taking a top under the free atom's energy plus 0.3 eV as passable, it gave 4 of 5 reported outcomes (3 of them inferred with DFT's help), but not the only one that was blocked, Au at bilayer silica. For K on graphene it gave a binding 46% (0.46 eV) stronger, and a height just over 7% lower, than those on graphite, against marks of 25% and 7%. It met our marks on 6 bond lengths in graphene's holes (1.2% off on average; 4 are EXAFS fits of N-doped carbon powders) and on adatoms' sites and magnetism (5 of 6 right, but not Co's site). The search can miss a lower path or minimum. A second one, with other random starts and twice the effort, moved 5 of 58 random cases' barriers by over 0.1 eV: one down by 0.4 eV (53%), and four up by 8 to 14%. Another learned potential led DFT to a barrier over 0.1 eV lower in 2 of 27 (by 4 to 5%), and to such a deeper minimum in 1 of 28 (by 7% of its binding). Cells about twice as large moved 10 barriers by 0.05 eV on average (1.5% of their mean, but 45% of the smallest), and their binding energies by up to 7%, though the cases that depend most on the k-mesh weren't among them. In 4 cases VASP, on the same structures, differed by up to 0.02 eV in the barrier (at most 8%) and up to 0.13 eV in the binding energy (29% of that one)."], "members": [{"member": "O in place of one Se of the upper face", "r²SCAN+rVV10": 3.49, "HSE06+rVV10": 3.44, "rev-vdW-DF2": 3.69, "RPBE": 2.47}, {"member": "no defect", "r²SCAN+rVV10": 2.97, "HSE06+rVV10": 2.86, "rev-vdW-DF2": 3.2, "RPBE": 1.99}, {"member": "one Mo vacancy", "r²SCAN+rVV10": 10.29, "HSE06+rVV10": 10.73, "rev-vdW-DF2": 10.24, "RPBE": 8.96}, {"member": "one Se vacancy in the upper face", "r²SCAN+rVV10": 5.73, "HSE06+rVV10": 5.65, "rev-vdW-DF2": 5.94, "RPBE": 4.68}, {"member": "two Se vacancies, one in each face and as close as they can be", "r²SCAN+rVV10": 5.47, "HSE06+rVV10": 5.39, "rev-vdW-DF2": 5.71, "RPBE": 4.52}, {"member": "a vacancy of one Mo and three of its Se neighbours (cut from the upper face)", "note": "The top is a crossing of two electronic states, and not a smooth saddle. Other functionals would put that crossing elsewhere, so their single points there are probably too low.", "r²SCAN+rVV10": 7.72, "HSE06+rVV10": 7.55, "rev-vdW-DF2": 7.89, "RPBE": 6.89}, {"member": "two neighbouring empty Se columns", "r²SCAN+rVV10": 6.62, "HSE06+rVV10": 6.46, "rev-vdW-DF2": 6.78, "RPBE": 5.53}]}]}